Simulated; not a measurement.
{"formula": "GdNi(SO4)(OH)3", "space_group": "Pnma", "property": "effective masses", "method": {"name": "r²SCAN+U without spin–orbit coupling or phonons, as the bare bands' conductivity masses, averaged over each edge's carriers at 300 K", "program": "The DFT code and BoltzTraP2 26.3.1"}, "notes": ["A carrier's mass is the harmonic mean over directions.", "The distance to the next band is the least at one k-point, among the states within 0.1 eV of the edge.", "Spin–orbit coupling on its heavy atoms can change the masses markedly.", "The moments are held in their order, which a real crystal may have lost at 300 K. Another order, even of nearly the same energy, can halve or double a heavy mass.", "Values are capped at 50 mₑ. A heavier mass is only rough, and the interpolation's noise can make it far too light.", "These masses can depend strongly on the U, and with the same U two codes differed by a quarter in one of our tests. Real carriers in such a crystal may hop as small polarons, which are left out.", "Coordinates of k are in the reciprocal axes of the conventional cell.", "The remaining notes are on the crystal's structure and ground state.", "In our tests on oxides, the gap in r²SCAN with a U missed measured ones by 0.5 eV on average, and was about as often too wide as too narrow.", "r²SCAN+U can choose the wrong magnetic order, or give one to a crystal that really has none."], "caution": "Some of these results are doubtful; see the notes after them.", "structure": {"cell": {"a": 7.069, "b": 7.233, "c": 10.366}, "sites": [["Gd", "4c", 0.2413, 0.25, 0.197], ["Ni", "4a", 0, 0, 0], ["H", "4c", 0.2273, 0.25, 0.9246], ["H", "8d", 0.0225, 0.0514, 0.7638], ["S", "4c", 0.1221, 0.25, 0.5537], ["O", "4c", 0.0547, 0.25, 0.4173], ["O", "4c", 0.1252, 0.25, 0.9875], ["O", "4c", 0.4636, 0.25, 0.8548], ["O", "8d", 0.0457, 0.5638, 0.8094], ["O", "8d", 0.2378, 0.0818, 0.5753]], "relaxed_in": "r²SCAN+U (U = 2.4 eV on Ni)", "starting_structure": "a measured one from the Crystallography Open Database"}, "values": {"electron_mass_mₑ": "over 50", "electron_masses_by_direction_mₑ": {"along b": "over 50", "along c": "over 50", "along a": "over 50"}, "electron_density_of_states_mass_mₑ": "over 50", "conduction_bottom_at": "zone-boundary point k = (0.5, 0.5, 0.5)", "distance_to_the_next_conduction_band_of_its_spin_eV": 0.0, "hole_mass_mₑ": 12, "hole_masses_by_direction_mₑ": {"along b": 5.1, "along c": 36, "along a": 45}, "hole_density_of_states_mass_mₑ": 13, "effective_density_of_valence_states_at_300_K_per_cm3": 1.2e+21, "valence_top_at": "Γ", "distance_to_the_next_valence_band_of_its_spin_eV": 0.0}, "ground_state": {"method": "r²SCAN+U", "program": "dft", "energy_above_hull_meV_per_atom": 0, "magnetic_order": "antiferromagnetic", "kind_of_order_is_decided_in_this_method": false}, "notes_on_the_results": {"notes": ["The conduction band comes within 0.02 eV of its bottom at Γ too.", "Electrons, whose edge lies at the zone-boundary point k = (0.5, 0.5, 0.5): 430 mₑ along b, 2700 along c and 9200 along a, with a harmonic mean of 1100. Their band comes within 0.02 eV of that edge at Γ, where the gap counts as direct. Their density-of-states mass, with all bands and valleys, is 52 mₑ. Two bands of one spin meet at the edge, to within 5 meV.", "The remaining notes are on the crystal's structure and ground state.", "The magnetic order is undecided, since the lowest states are too close to rank with confidence.", "In rougher runs, whose k-points may differ, another magnetic order lies only 1.9 meV per Gd or Ni atom above the one that is given, and has a gap in r²SCAN+U that is about 0.4 eV narrower."], "on_the_method": {"known_error": "We have no test on magnets or on bands as narrow as its electrons' and holes', whose masses depend strongly on the functional and the U, and whose real carriers often hop as small polarons."}}, "run_times": {"this_property": ["r²SCAN+U single point with band energies, 7 runs (52 atoms, 90 k-points, spin-polarised): from 2.0 min (bands at 19 k-points) to 6.3 min (bands at 231 k-points) on 16 vCPUs (AMD EPYC), summing to 31 min.", "BoltzTraP2, band interpolation and Boltzmann transport (52 atoms, 36 bands, 243 irreducible k-points): 7 s on 4 vCPUs (AMD EPYC).", "Together these used 8.2 vCPU-hours."]}}